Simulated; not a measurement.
{"material": "amorphous Zr₀.₆Hf₀.₄O₁.₂₂N₀.₅₂ on 4H-SiC", "family": "amorphous insulators on GaN and silicon carbide", "design": {"channel": "4H-SiC", "host": "Zr", "guest": "Hf", "share": 0.4, "nitrogen": 0.3}, "what": "one cell of amorphous Zr₀.₆Hf₀.₄O₁.₂₂N₀.₅₂", "formula": "Hf15Zr23N20O46", "method": "Quenched from the melt with the learned potential PET-MAD, which also gave the vibrations, and relaxed with its cell in r²SCAN (our DFT code). The gap with vibrations is from one snapshot, so its difference from the gap at rest is noisy. A gap is at Γ. It passes over one filled level for every 20 anions, and up to as many empty ones that are spread over fewer than ten atoms. The optical permittivity is from r²SCAN in VASP.", "check_against_measurements": {"summary": "Barriers for holes were compared with 18 photoemission values from three groups, mostly of simple oxides on GaN. A change of insulator within one group's values was 0.63 eV off, against 1.03 eV for predicting no change, but among the metal oxides alone it was hardly better than predicting no change. Barriers for electrons failed the same check (1.6 eV off, no better than no change), and oxynitrides, the interface's own dipole and the other properties are unchecked.", "properties": {"barrier for holes": {"bar": "missed, with an error in a change of 0.63 eV, where 0.5 was allowed and predicting no change gives 1.03", "least_change_taken_as_resolved": "0.65 eV"}}, "failed": {"barrier for electrons": "an error in a change of 1.63 eV, against a bar of 0.50 and 1.60 for predicting no change"}}, "known_limit": "Against 12 measured cases on GaN and SiC, ten of this method's conduction edges were within about 0.8 eV, as often high as low. MgO's was about 3 eV too low, and that of an oxide of Al and Ti 1.5 eV too high. So a change in the barrier for electrons between insulators was no better than predicting none.", "caveats": ["By our own rule, a cell is partly crystallised if its cations' strongest Bragg peak is over half a perfect crystal's. Glassy ones have 0.15 to 0.4 of it, and some lie between.", "The hybrid's gaps of these glasses can miss those of real films by about 2 eV either way. Silica's is 9.9 eV against a measured 8.9 (Afanas'ev and Stesmans, 2000), and MgO's barriers on GaN are 2.3 eV for holes and 0.1 for electrons, against a measured 1.2 and 2.8 (Supardan and colleagues, 2019)."], "quench_ps": 13.8, "partly_crystallised": true, "density_g_cm3": 7.297, "optical_permittivity_zz": 5.629, "gap_ev": {"r2scan": 3.18, "hse06": 4.026, "dielectric_dependent_pbe0": 4.195, "dielectric_dependent_pbe0_with_vibrations": 3.962}, "cations": {"Hf": {"anions_around": 6.0, "median_bond_angstrom": 2.133}, "Zr": {"anions_around": 6.652, "median_bond_angstrom": 2.18}}, "largest_force_left_ev_angstrom": 0.051, "structure_from_learned_potential": {"lattice_angstrom": [[10.964, 0.0, 0.0], [0.0, 10.964, 0.0], [0.0, 0.0, 10.964]], "sites_fractional": [["Hf", 0.3367, 0.8712, 0.9162], ["Hf", 0.2495, 0.0302, 0.3749], ["O", 0.9515, 0.92, 0.229], ["O", 0.5888, 0.0341, 0.7292], ["O", 0.9156, 0.3717, 0.87], ["O", 0.548, 0.8091, 0.6508], ["N", 0.4198, 0.477, 0.9291], ["Zr", 0.1113, 0.9644, 0.1217], ["O", 0.4592, 0.7241, 0.8894], ["Zr", 0.7378, 0.6303, 0.3892], ["Hf", 0.603, 0.0769, 0.8984], ["O", 0.3261, 0.9228, 0.5211], ["Zr", 0.92, 0.3793, 0.5082], ["Zr", 0.5501, 0.3583, 0.8787], ["Hf", 0.2617, 0.4271, 0.0397], ["Hf", 0.6166, 0.8439, 0.0558], ["O", 0.641, 0.425, 0.031], ["O", 0.3418, 0.5534, 0.1476], ["O", 0.5148, 0.3371, 0.6866], ["N", 0.3796, 0.1723, 0.4905], ["O", 0.0833, 0.7227, 0.5335], ["Hf", 0.0738, 0.4363, 0.7771], ["Zr", 0.187, 0.857, 0.643], ["N", 0.7507, 0.9795, 0.9766], ["Zr", 0.6432, 0.4563, 0.612], ["O", 0.8246, 0.4527, 0.3374], ["N", 0.776, 0.7941, 0.7431], ["Zr", 0.4395, 0.0398, 0.6145], ["Zr", 0.9939, 0.284, 0.0223], ["O", 0.9509, 0.5913, 0.816], ["O", 0.1428, 0.1681, 0.4446], ["N", 0.4833, 0.9681, 0.9974], ["O", 0.6355, 0.553, 0.2258], ["O", 0.0358, 0.5146, 0.6045], ["Zr", 0.0807, 0.7097, 0.9169], ["O", 0.4088, 0.7653, 0.3609], ["Zr", 0.7101, 0.3792, 0.2071], ["Zr", 0.7152, 0.8972, 0.576], ["O", 0.3247, 0.9585, 0.7536], ["O", 0.0143, 0.8138, 0.7488], ["N", 0.9131, 0.2184, 0.4043], ["N", 0.1882, 0.8768, 0.2702], ["Zr", 0.8599, 0.2165, 0.7634], ["Zr", 0.8208, 0.532, 0.9617], ["O", 0.8518, 0.7761, 0.4997], ["N", 0.195, 0.1176, 0.2118], ["O", 0.9686, 0.1439, 0.1394], ["Zr", 0.2911, 0.7247, 0.2218], ["O", 0.1057, 0.0239, 0.6854], ["O", 0.7008, 0.2355, 0.8597], ["N", 0.1434, 0.6336, 0.3093], ["O", 0.2441, 0.4423, 0.689], ["O", 0.7344, 0.1741, 0.2286], ["Hf", 0.0685, 0.2393, 0.2893], ["O", 0.6336, 0.7829, 0.4361], ["Hf", 0.6214, 0.6927, 0.7957], ["Zr", 0.3291, 0.5927, 0.7899], ["O", 0.8498, 0.0419, 0.6934], ["N", 0.6816, 0.6753, 0.9834], ["N", 0.6778, 0.9092, 0.2149], ["Zr", 0.5328, 0.9173, 0.3305], ["N", 0.1748, 0.5378, 0.9089], ["N", 0.5906, 0.0227, 0.4806], ["Hf", 0.029, 0.7966, 0.3581], ["O", 0.9666, 0.6163, 0.0539], ["O", 0.3704, 0.2961, 0.1513], ["O", 0.0821, 0.9427, 0.4712], ["O", 0.9741, 0.1273, 0.8834], ["O", 0.8266, 0.0143, 0.4689], ["Hf", 0.3519, 0.3169, 0.6059], ["Zr", 0.1799, 0.1201, 0.8223], ["Zr", 0.1793, 0.5499, 0.4746], ["Zr", 0.9895, 0.0912, 0.5357], ["O", 0.0601, 0.4149, 0.3836], ["N", 0.4257, 0.0653, 0.2683], ["O", 0.4762, 0.7531, 0.1384], ["O", 0.5898, 0.3033, 0.3522], ["N", 0.2333, 0.0318, 0.9779], ["N", 0.9978, 0.274, 0.6508], ["O", 0.8092, 0.5436, 0.5585], ["O", 0.7473, 0.2934, 0.5748], ["N", 0.5832, 0.5471, 0.4699], ["Zr", 0.4777, 0.6905, 0.5237], ["Hf", 0.4159, 0.2678, 0.3341], ["Hf", 0.9852, 0.5194, 0.2196], ["Zr", 0.5212, 0.5808, 0.0717], ["N", 0.8659, 0.4052, 0.105], ["O", 0.3024, 0.6518, 0.5783], ["O", 0.5033, 0.5812, 0.6935], ["O", 0.2183, 0.7882, 0.0466], ["N", 0.1076, 0.3749, 0.1458], ["O", 0.3205, 0.4079, 0.4374], ["Hf", 0.814, 0.0213, 0.1571], ["Hf", 0.3655, 0.1144, 0.0966], ["N", 0.2294, 0.7506, 0.799], ["O", 0.9994, 0.8789, 0.9769], ["Hf", 0.884, 0.9266, 0.84], ["O", 0.3225, 0.1867, 0.7278], ["Zr", 0.9267, 0.6831, 0.6424], ["Zr", 0.7213, 0.1636, 0.4219], ["O", 0.8997, 0.6706, 0.2943], ["O", 0.1537, 0.2958, 0.9023], ["O", 0.4791, 0.2077, 0.9564], ["O", 0.696, 0.509, 0.7957]]}, "structure_after_r2scan": {"lattice_angstrom": [[11.001, -0.083, -0.083], [-0.083, 10.965, -0.131], [-0.083, -0.131, 10.929]], "sites_fractional": [["Hf", 0.3378, 0.873, 0.9142], ["Hf", 0.2511, 0.0338, 0.3778], ["O", 0.9544, 0.9198, 0.2288], ["O", 0.5862, 0.033, 0.7338], ["O", 0.9162, 0.3721, 0.8689], ["O", 0.552, 0.8054, 0.6499], ["N", 0.4206, 0.4777, 0.9284], ["Zr", 0.1133, 0.9653, 0.1227], ["O", 0.4593, 0.7293, 0.884], ["Zr", 0.7377, 0.6296, 0.3905], ["Hf", 0.6064, 0.0787, 0.9026], ["O", 0.3239, 0.9243, 0.5225], ["Zr", 0.9188, 0.3786, 0.5069], ["Zr", 0.5488, 0.3582, 0.8766], ["Hf", 0.2613, 0.4274, 0.0366], ["Hf", 0.6178, 0.8455, 0.0564], ["O", 0.6404, 0.4257, 0.0314], ["O", 0.3436, 0.5546, 0.147], ["O", 0.5129, 0.3342, 0.6832], ["N", 0.3808, 0.1718, 0.4885], ["O", 0.0809, 0.7219, 0.531], ["Hf", 0.0715, 0.4355, 0.7745], ["Zr", 0.1857, 0.8577, 0.6433], ["N", 0.7524, 0.9795, 0.9791], ["Zr", 0.6415, 0.4529, 0.6093], ["O", 0.825, 0.4513, 0.3371], ["N", 0.7766, 0.7929, 0.7458], ["Zr", 0.4394, 0.0416, 0.615], ["Zr", 0.9925, 0.2837, 0.0216], ["O", 0.9506, 0.5911, 0.8163], ["O", 0.1418, 0.1693, 0.4489], ["N", 0.4858, 0.9699, 0.9998], ["O", 0.6373, 0.552, 0.2285], ["O", 0.0346, 0.5161, 0.6049], ["Zr", 0.0813, 0.7102, 0.9165], ["O", 0.4046, 0.7616, 0.3623], ["Zr", 0.7108, 0.3756, 0.2063], ["Zr", 0.7159, 0.8978, 0.5775], ["O", 0.3235, 0.9596, 0.7543], ["O", 0.0148, 0.8152, 0.7496], ["N", 0.9133, 0.2156, 0.4015], ["N", 0.1884, 0.8776, 0.2695], ["Zr", 0.8558, 0.2164, 0.7602], ["Zr", 0.8213, 0.5312, 0.9616], ["O", 0.8469, 0.7746, 0.5038], ["N", 0.1986, 0.1203, 0.2171], ["O", 0.9719, 0.1452, 0.1403], ["Zr", 0.2896, 0.7246, 0.22], ["O", 0.1025, 0.024, 0.6872], ["O", 0.7018, 0.2373, 0.8613], ["N", 0.1434, 0.6335, 0.3078], ["O", 0.2403, 0.443, 0.686], ["O", 0.7349, 0.177, 0.2245], ["Hf", 0.0709, 0.2408, 0.2906], ["O", 0.631, 0.7807, 0.4314], ["Hf", 0.6219, 0.6899, 0.7957], ["Zr", 0.329, 0.5943, 0.7893], ["O", 0.8455, 0.0384, 0.6913], ["N", 0.6786, 0.6741, 0.9842], ["N", 0.6792, 0.9153, 0.2172], ["Zr", 0.5314, 0.9135, 0.3272], ["N", 0.1768, 0.5392, 0.9083], ["N", 0.5898, 0.0206, 0.4827], ["Hf", 0.0321, 0.797, 0.3551], ["O", 0.968, 0.6158, 0.0554], ["O", 0.374, 0.2971, 0.1523], ["O", 0.0825, 0.9429, 0.4719], ["O", 0.9711, 0.1274, 0.8813], ["O", 0.8247, 0.0131, 0.4651], ["Hf", 0.3474, 0.3156, 0.6061], ["Zr", 0.1808, 0.1204, 0.8247], ["Zr", 0.1774, 0.5521, 0.4759], ["Zr", 0.989, 0.0907, 0.5334], ["O", 0.0596, 0.4153, 0.3846], ["N", 0.4273, 0.0645, 0.269], ["O", 0.4804, 0.7566, 0.1419], ["O", 0.5911, 0.3032, 0.3539], ["N", 0.2356, 0.0328, 0.9794], ["N", 0.9957, 0.2746, 0.6517], ["O", 0.8078, 0.5403, 0.5601], ["O", 0.7474, 0.2892, 0.5735], ["N", 0.584, 0.546, 0.4695], ["Zr", 0.478, 0.6882, 0.5223], ["Hf", 0.4164, 0.2723, 0.3344], ["Hf", 0.9852, 0.5197, 0.2193], ["Zr", 0.5242, 0.5797, 0.0768], ["N", 0.8653, 0.4046, 0.103], ["O", 0.3022, 0.654, 0.5796], ["O", 0.5015, 0.5773, 0.6901], ["O", 0.2209, 0.79, 0.0448], ["N", 0.1083, 0.3759, 0.1449], ["O", 0.3202, 0.4065, 0.4372], ["Hf", 0.8181, 0.022, 0.1594], ["Hf", 0.3723, 0.1146, 0.0963], ["N", 0.2268, 0.75, 0.7979], ["O", 0.9995, 0.8787, 0.9787], ["Hf", 0.8857, 0.9283, 0.8406], ["O", 0.3194, 0.1879, 0.727], ["Zr", 0.9246, 0.6834, 0.6436], ["Zr", 0.7188, 0.1605, 0.4192], ["O", 0.8997, 0.6699, 0.2953], ["O", 0.1535, 0.2967, 0.9025], ["O", 0.482, 0.208, 0.957], ["O", 0.6942, 0.507, 0.7945]]}, "run_times": ["r²SCAN and HSE06 on the channel's crystal in our DFT code (8 atoms): 8 s on 16 vCPUs (Intel Xeon).", "melt, quench and vibrations of the glass with PET-MAD, 6 runs (104 atoms): 1,977 to 2,547 s each on 4 vCPUs (AMD EPYC).", "r²SCAN relaxation of the glass in our DFT code, 6 runs (104 atoms): 116 to 1,051 s each on 16 vCPUs (AMD EPYC, Intel Xeon).", "levels of the glass in our DFT code, once with HSE06 and twice with dielectric-dependent PBE0, 6 runs (104 atoms): 361 to 613 s each on 16 vCPUs (AMD EPYC, Intel Xeon).", "melt and quench of the insulator on the channel with PET-MAD, 10 runs (274 atoms): 1,309 to 3,996 s each on 16 vCPUs (AMD EPYC).", "r²SCAN relaxation of the stack in our DFT code, 10 runs (370 atoms): 213 to 628 s each on 16 vCPUs (AMD EPYC, Intel Xeon)."]}